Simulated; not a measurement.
{"formula": "Cs4AgBr3", "space_group": "Cmmm", "property": "electric field gradients and quadrupole couplings", "method": {"name": "r²SCAN+rVV10", "program": "dft", "known_error": "In our tests on 74 crystals, 83 quadrupole couplings of various elements lay typically 10% from the measured ones, and within 25% four times in five, though small ones can be far off."}, "notes": ["The gradients are for atoms at rest. Vzz is the tensor's principal value of largest size. A coupling is the size of eQVzz/h, for the isotope's tabulated quadrupole moment Q (Stone, IAEA, INDC(NDS)-0833, 2021). A site's number counts its element's sites in the structure's order.", "The remaining notes are on the crystal's structure and ground state.", "r²SCAN+rVV10 puts Cu's and Ag's filled d levels too high, so such a compound's gap is typically 1 to 2 eV too narrow, and can close."], "caution": "Some of these results are doubtful; see the notes after them.", "structure": {"cell": {"a": 10.33, "b": 14.549, "c": 5.127}, "sites": [["Cs", "4g", 0.2434, 0, 0], ["Cs", "4j", 0, 0.2474, 0.5], ["Ag", "2c", 0.5, 0, 0.5], ["Br", "2d", 0, 0, 0.5], ["Br", "4e", 0.25, 0.25, 0]], "relaxed_in": "r²SCAN+rVV10", "starting_structure": "a calculated one from the Alexandria database"}, "values": {"sites": {"Cs1": {"Vzz_1e21_V_per_m2": -1.07, "asymmetry": 0.15, "isotope": "133Cs", "quadrupole_coupling_size_MHz": 0.089, "highest_NQR_line_MHz": 0.019}, "Cs2": {"Vzz_1e21_V_per_m2": 1.19, "asymmetry": 0.28, "isotope": "133Cs", "quadrupole_coupling_size_MHz": 0.099, "highest_NQR_line_MHz": 0.021}, "Ag": {"Vzz_1e21_V_per_m2": -0.32, "asymmetry": 0.61}, "Br1": {"Vzz_1e21_V_per_m2": 0.179, "asymmetry": 0.86, "Vzz_axis": "along c", "isotope": "79Br", "quadrupole_coupling_size_MHz": 1.34, "highest_NQR_line_MHz": 0.747}, "Br2": {"Vzz_1e21_V_per_m2": 0.45, "asymmetry": 0.57, "Vzz_axis": "at 43° to its shortest bond (to Cs)", "isotope": "79Br", "quadrupole_coupling_size_MHz": 3.33, "highest_NQR_line_MHz": 1.76}}}, "ground_state": {"method": "r²SCAN+rVV10", "program": "dft", "energy_above_hull_meV_per_atom": 96, "magnetic_order": "none"}, "notes_on_the_results": {"notes": ["By Löwdin's projections, Br1's p orbital along the axis of Vzz holds 1.81 electrons, and the two across it 1.81 each on average; Br2's p orbital along the axis of Vzz holds 1.82 electrons, and the two across it 1.82 each on average. These counts move charge from anions to cations, so they compare only between sites with like neighbours, and to about 0.03 electron. In our tests an imbalance of under 0.2 electron followed the gradient poorly.", "Where the asymmetry is near 1, Vzz's sign and axis say little."]}, "run_times": {"this_property": ["r²SCAN+rVV10 single point with electric field gradients (8 atoms, 120 k-points): 39 s on 4 vCPUs (Intel Xeon).", "r²SCAN+rVV10 single point (8 atoms, 120 k-points): 16 s on 4 vCPUs (AMD EPYC).", "Together these used 3.7 vCPU-minutes."]}}